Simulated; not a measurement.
{"formula": "K2SiCl6", "space_group": "Fm-3m", "property": "spin–orbit splittings at the band edges", "method": {"name": "r²SCAN with spin–orbit coupling", "program": "dft", "known_error": "In our tests on 11 semiconductors with no atom heavier than tellurium, r²SCAN's split-off energies were typically 5% under the measured ones (in Carrier and Wei, arXiv:cond-mat/0403409), while its gaps are usually too narrow, and its spin splittings have had only one test against measurement (Sakano et al., arXiv:1205.3005)."}, "notes": ["The bands, and so the gap, were made self-consistent with spin–orbit coupling, with no atom moved.", "The crystal has an inversion, which with time reversal keeps every level twofold, so no band's spins are split.", "The remaining notes are on the crystal's structure and ground state.", "The gap of a halide in r²SCAN+rVV10 is typically 25 to 35% too narrow, by our tests."], "structure": {"cell": {"a": 9.534}, "sites": [["K", "8c", 0.25, 0.25, 0.25], ["Si", "4a", 0, 0, 0], ["Cl", "24e", 0.2328, 0, 0]], "relaxed_in": "r²SCAN+rVV10", "starting_structure": "a calculated one from the Alexandria database"}, "values": {"r²SCAN_gap_without_the_coupling_eV": 3.45, "r²SCAN_gap_with_the_coupling_eV": 3.42, "valence_top_at": "Γ", "conduction_bottom_at": "Γ", "valence_split_off_energy_eV": 0.071, "valence_spin_splitting_meV": 0, "valence_spin_splitting_coefficient_α_eV_Å": 0, "conduction_spin_splitting_meV": 0, "conduction_spin_splitting_coefficient_α_eV_Å": 0}, "ground_state": {"method": "r²SCAN+rVV10", "program": "dft", "energy_above_hull_meV_per_atom": 24, "magnetic_order": "none"}, "notes_on_the_results": {"notes": ["Without the coupling, the valence edge at Γ is a threefold level. With it, the edge there is fourfold, counting spins, and a twofold level lies 71 meV lower, which is the split-off energy.", "Without the coupling, the conduction edge isn't a threefold level that lies clear of the other bands, so it gets no split-off energy."]}, "run_times": {"this_property": ["r²SCAN single point, 2 runs (9 atoms): 5 s (4×4×4 k-mesh) and 5 s (6×6×6 k-mesh) on 4 vCPUs (Intel Xeon).", "r²SCAN single point with band energies, 2 runs (9 atoms, 4×4×4 k-mesh): 7 s (bands at 20 k-points) and 7 s (bands at 2 k-points) on 4 vCPUs (Intel Xeon).", "r²SCAN+SOC single point with band energies (9 atoms, 4×4×4 k-mesh, with a search for the band edges over many further k-points): 3 s on 16 vCPUs (AMD EPYC).", "Together these used 2.4 vCPU-minutes."]}}